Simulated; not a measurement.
{"formula": "La2Au2Sb", "space_group": "P4/mbm", "property": "electric field gradients and quadrupole couplings", "method": {"name": "r²SCAN+rVV10", "program": "dft", "known_error": "These runs use's own PAW data, which differ from the ground state's."}, "notes": ["The gradients are for atoms at rest. Vzz is the tensor's principal value of largest size. A coupling is the size of eQVzz/h, for the isotope's tabulated quadrupole moment Q (Stone, IAEA, INDC(NDS)-0833, 2021).", "Spin–orbit coupling is left out, which can move the gradients at and beside Au and Sb. In our tests it moved some heavy elements' by next to nothing, and Bi's in Bi₂Se₃ by over half."], "caution": "Some of these results are doubtful; see the notes after them.", "values": {"sites": {"La": {"Vzz_1e21_V_per_m2": 5.06, "asymmetry": 0.25, "isotope": "139La", "quadrupole_coupling_size_MHz": 25.2, "highest_NQR_line_MHz": 5.36}, "Au": {"Vzz_1e21_V_per_m2": 12.4, "asymmetry": 0.76, "Vzz_axis": "along c", "isotope": "197Au", "quadrupole_coupling_size_MHz": 164, "highest_NQR_line_MHz": 89.6}, "Sb": {"Vzz_1e21_V_per_m2": -26.6, "asymmetry": 0.0, "isotope": "121Sb", "quadrupole_coupling_size_MHz": 350, "highest_NQR_line_MHz": 105}}}, "structure": {"cell": {"a": 7.947, "c": 4.184}, "sites": [["La", "4g", 0.1762, 0.6762, 0], ["Au", "4h", 0.3762, 0.8762, 0.5], ["Sb", "2b", 0, 0, 0.5]], "relaxed_in": "r²SCAN+rVV10", "starting_structure": "a calculated one from the Alexandria database"}, "ground_state": {"method": "r²SCAN+rVV10", "program": "dft", "energy_above_hull_meV_per_atom": 129, "magnetic_order": "none"}, "notes_on_the_results": {"notes": ["By Löwdin's projections in the DFT code, Au's d orbitals hold 9.58 electrons, and dxy + dx²−y² − (dxz + dyz)/2 − dz² is +0.02, with z along the axis of Vzz. These counts move charge from anions to cations, so they compare only between sites with like neighbours, and to about 0.03 electron. A positive imbalance makes Vzz more positive, but uneven p orbitals, which aren't counted, often outweigh it.", "The gradient at Au is less sure than the known error says. Those of linear gold(I) were 11 to 38% too small, and those of square-planar gold(III) up to 1.9 mm/s off, most of all where the measured one is near zero.", "At La and Sb, a coarser mesh of k-points may change the gradient by up to a quarter, or by 0.04 × 10²¹ V/m² where it is small."]}, "run_times": {"this_property": ["r²SCAN+rVV10 single point with electric field gradients (10 atoms, 1,536 k-points): 89 s on 4 vCPUs (Intel Xeon).", "r²SCAN+rVV10 single point with electric field gradients on a coarser k-mesh as a check (10 atoms, 704 k-points): 40 s on 4 vCPUs (Intel Xeon).", "r²SCAN+rVV10 single point (10 atoms, 350 k-points): 60 s on 4 vCPUs (Intel Xeon).", "Together these used 13 vCPU-minutes."]}}